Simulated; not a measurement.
{"formula": "Y4PtGa3", "space_group": "Imm2", "property": "surface energy and work function", "of": {"face": "(0 1 1)", "terminations": ["Ga, with Ga at 0.32 Å, Y at 0.93 Å and Ga at 1.40 Å beneath it as cut", "Y, with Pt at 0.45 Å beneath it as cut"]}, "method": {"name": "r²SCAN on a slab", "program": "dft", "known_error": "In our r²SCAN tests, work functions were 0.2 eV too low on average and up to 0.7 (37 faces of 16 crystals), and five elements' mean surface energies within 21% of measurement; compounds' are untested."}, "notes": ["The surface stress is rough: in our test on one face of a metal, it went from 0.8 to 1.9 N/m with the mesh and the thickness.", "The cut breaks 20.4 Y–Ga (2.99 to 3.25 Å), 11.4 Y–Y (3.67 to 3.85 Å), 4.5 Y–Pt (3.01 Å) and 2.3 Pt–Ga (2.78 Å) bonds per nm², for the two new faces together.", "The slab's two sides differ, so its energy and stress are their means, and any pair of numbers is in the order of the terminations.", "The slab is bare and stoichiometric. A learned potential (PET-OMat) chose its cut and starting positions, from which r²SCAN relaxed it, with its middle held. A reconstruction may have been missed, and no other thickness was tried.", "The values leave out spin–orbit coupling."], "values": {"mean_surface_energy_J_per_m2": 1.49, "work_function_eV": [4.08, 3.23], "mean_tensile_surface_stress_averaged_over_directions_N_per_m": 0.1, "outer_atoms_move_out_from_slab_middle_A": [{"Ga": -0.13}, {"Y": -0.03}]}, "structure": {"cell": {"a": 3.963, "b": 4.342, "c": 21.803}, "sites": [["Y", "2a", 0, 0, 0], ["Y", "2a", 0, 0, 0.3929], ["Y", "2b", 0, 0.5, 0.1357], ["Y", "2b", 0, 0.5, 0.75], ["Pt", "2a", 0, 0, 0.5302], ["Ga", "2a", 0, 0, 0.8562], ["Ga", "2b", 0, 0.5, 0.2818], ["Ga", "2b", 0, 0.5, 0.6099]], "relaxed_in": "r²SCAN", "starting_structure": "a calculated one, made by putting other elements into a structure from the Materials Project or the Crystallography Open Database and relaxing it with the learned potential PET-OMat", "slab": {"atoms": 24, "thickness_A": 12.8, "surface_cell": {"a": 3.96, "b": 11.29, "gamma": 79.9}}}, "ground_state": {"method": "r²SCAN", "program": "dft", "energy_above_hull_meV_per_atom": 20, "magnetic_order": "none"}, "notes_on_the_results": {"notes": ["Another cut of this face gives 1.46 J/m², as the mean of its two sides."]}, "run_times": {"this_property": ["The learned potential PET-OMat, first guess at the structure, which DFT may not use (8 atoms): 10 s on 4 vCPUs (AMD EPYC).", "The learned potential PET-OMat, screening and relaxations of candidate slabs, 3 runs (at most 112 atoms): from 45 s (1 face) to 4.0 min (15 faces) on 16 vCPUs (AMD EPYC), summing to 5.8 min.", "r²SCAN relaxation in a fixed cell, 6 runs (cell with vacuum): from 15 s (8 atoms, 90 k-points, 4 steps) to 3.7 min (24 atoms, 36 k-points, 6 steps) on 16 vCPUs, summing to 8.5 min.", "r²SCAN single point, 2 runs (8 atoms, 182 k-points, cell with vacuum): 63 to 64 s each on 4 vCPUs (Intel Xeon).", "r²SCAN single point, 7 runs: from 34 s (8 atoms, 1,105 k-points) to 2.9 min (24 atoms, 70 k-points, cell with vacuum) on 16 vCPUs, summing to 12 min.", "Together these used 7.1 vCPU-hours.", "These runs were for 6 cuts of its faces together."]}}